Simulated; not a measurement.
{"formula": "Cr2(NH3)6(NH2)3I3", "space_group": "P6_3/mmc", "property": "band gap", "method": {"name": "HSE06, without phonons or spin–orbit coupling, but for the values that name the coupling", "program": "dft", "known_error": "In our tests on 44 magnetic insulators of 3d metals, HSE06 missed the measured gap, mostly an edge of absorption, by 0.7 eV on average, and was usually too wide."}, "notes": ["Excitations within a partly filled d shell can absorb light far below this gap.", "That is with the moments along c, and is only an estimate, since a magnet's band edges may be other states in the two methods.", "The remaining notes are on the crystal's structure and ground state.", "r²SCAN+rVV10 can choose the wrong magnetic order, or give one to a crystal that really has none."], "values": {"band_gap_eV": 4.78, "gap_type": "direct", "valence_top_at": "Γ", "conduction_bottom_at": "Γ", "least_direct_gap_eV": 4.78, "band_gap_with_spin_orbit_eV": 4.77}, "structure": {"cell": {"a": 7.588, "c": 17.328}, "sites": [["Cr", "4f", "1/3", "2/3", 0.1743], ["N", "6h", 0.4501, 0.9002, 0.25], ["N", "12k", 0.2042, 0.4084, 0.1015], ["H", "12j", 0.0083, 0.3959, 0.25], ["H", "12k", 0.2227, 0.4454, 0.0442], ["H", "24l", 0.0521, 0.3214, 0.1119], ["I", "2b", 0, 0, 0.25], ["I", "4f", "1/3", "2/3", 0.5932]], "relaxed_in": "r²SCAN+rVV10", "starting_structure": "a calculated one from the Materials Project"}, "ground_state": {"method": "r²SCAN+rVV10", "program": "dft", "energy_above_hull_meV_per_atom": 0, "band_gap_eV": 3.57, "band_gap_with_spin_orbit_eV": 3.56, "magnetic_order": "antiferromagnetic"}, "notes_on_the_results": {"notes": ["The gap with spin–orbit coupling is HSE06's, less the 0.01 eV that the coupling takes from the gap in r²SCAN+rVV10 on this structure."]}, "run_times": {"this_property": ["HSE06 single point with band energies (76 atoms, 18 k-points, bands at 4 k-points, spin-polarised): 3.7 min on 32 vCPUs (Intel Xeon)."]}}